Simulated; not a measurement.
{"formula": "ZrTi3Sb2", "space_group": "Pmc2_1", "property": "magnetic ground state among collinear orders", "method": {"name": "r²SCAN", "program": "dft", "known_error": "On metals with no moment on V to Ni or in an f shell in our tests, it told rightly whether a magnet has a net moment or is an antiferromagnet in 4 of 7, gave moments to 7 of 18 that have no magnetic order, and made weak magnets' moments several times too large. Its competing phases and elements may have used any of our builds. Put on one zero, their energies agreed within 0.13 meV per atom in nine of ten, but about one magnetic run in fifty ended in another state."}, "notes": ["The moments are spins alone, and a site's is that within a sphere whose radius is about 0.4 of its atom's shortest bond.", "A label such as Ti1 counts that element's sites, in the structure's order.", "The values with spin–orbit coupling rest on a further run, with no atom moved and the spins started along c. All the others leave it out.", "r²SCAN can give a metal moments that are too large, or that the real one lacks, and can choose the wrong order."], "caution": "Some of these results are doubtful; see the notes after them.", "values": {"magnetic_order": "antiferromagnetic", "kind_of_order_is_decided_in_this_method": true, "net_moment_μB_per_formula_unit": 0.0, "site_moments_μB": {"Zr": [0.19, -0.19], "Ti1": [0.7, -0.7], "Ti2": [0.82, -0.82], "Ti3": [0.71, -0.71]}, "with_spin_orbit": {"sizes_of_spin_moments_μB": {"Zr": 0.19, "Ti": {"from": 0.7, "to": 0.82}}}, "without_it_on_the_same_k_points": {"sizes_of_spin_moments_μB": {"Zr": 0.19, "Ti": {"from": 0.7, "to": 0.82}}}, "list_of_orders": [{"order": "the ground state's order (spins opposed in none of the Ti2–Ti3 pairs at 2.86 Å, all of the Ti1–Ti2 pairs at 2.92 Å, none of the Ti2–Ti2 pairs at 4.55 Å and all at 4.71 Å)", "energy_meV_per_magnetic_atom": -30}, {"order": "spins opposed in none of the Ti2–Ti3 pairs at 2.86 Å, all of the Ti1–Ti2 pairs at 2.92 Å, none of the Ti2–Ti2 pairs at 4.55 Å and none at 4.71 Å", "energy_meV_per_magnetic_atom": -9.2}, {"order": "spins opposed in none of the Ti2–Ti3 pairs at 2.86 Å, all of the Ti2–Ti2 pairs at 4.55 Å and all at 4.71 Å (0.5 μB on only 2/3 of the Ti)", "energy_meV_per_magnetic_atom": -0.7}, {"order": "parallel spins (0.2 to 0.6 μB on only 2/3 of the Ti)", "energy_meV_per_magnetic_atom": 0}]}, "structure": {"cell": {"a": 4.55, "b": 8.73, "c": 5.883}, "sites": [["Zr", "2a", 0, 0.0433, 0], ["Ti", "2a", 0, 0.2983, 0.478], ["Ti", "2b", 0.5, 0.211, 0.7605], ["Ti", "2b", 0.5, 0.4613, 0.2426], ["Sb", "2a", 0, 0.3806, 0.9491], ["Sb", "2b", 0.5, 0.1318, 0.2965]], "relaxed_in": "r²SCAN", "starting_structure": "a calculated one from the Alexandria database"}, "ground_state": {"method": "r²SCAN", "program": "dft", "energy_above_hull_meV_per_atom": 109}, "notes_on_the_results": {"notes": ["By their coarse meshes of k-points, the list's energies can be several meV off.", "Started from a learned potential's guess instead, DFT relaxes the crystal into another form, with space group Pmc2_1 and 19.81 Å³ per atom, which is 81 meV per atom lower, and which the energy above the hull doesn't count. That form is antiferromagnetic, with moments of up to 0.65 μB within atomic spheres.", "Spins are parallel out to 2.86 Å, and opposed in all of the Ti1–Ti2 pairs at 2.92 Å and in all of the Ti3–Ti3 pairs at 3.02 Å. The spins form (001) layers 1.3 to 1.6 Å apart, two up and two down.", "This is the lowest state found from 22 collinear starts. The list's distances and energies, per Ti, are from rougher runs with fewer k-points, on one structure close to the final one. With the two compared states relaxed and with the full k-points, this state lies 20 meV per Ti below parallel spins."]}}